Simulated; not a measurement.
{"material": "amorphous Si₆₁Al₃₀Zr₉ oxynitride with 51% N", "family": "silicate glasses and oxynitrides", "design": {"base": "Si", "second": "Al", "second_percent": 30, "third": "Zr", "third_percent": 9, "fourth": null, "fourth_percent": 0, "nitrogen": 51}, "nominal_atomic_percent": {"Al": 12.13, "N": 30.39, "O": 29.19, "Si": 24.66, "Zr": 3.64}, "method": "The learned potential PET-MAD-S 1.6 cooled 6 melts of about 99 atoms (starting temperature 3700 to 4100 K) at 81 to 91 K/ps, with its pressure corrected to DFT's, to 45% of their starting temperature, and then to 300 K in a few ps. r²SCAN+rVV10 then relaxed each glass's atoms and volume at 0 K. Springs kept the hot anions from pairing. So fast a quench leaves more disorder than a real glass has, and the composition may really crystallise or unmix. VASP then calculated the cells in r²SCAN+rVV10 at one k-point, without spin. A cell counts as relaxed if no force is over 0.15 eV/Å. A learned potential proposes how the ions follow a strain or a field, and directions in which it slides are pinned. That can leave one cell's modulus a fifth too high. The moduli are Voigt's averages, an upper bound. Neighbours are counted within 1.32 times the cation's usual distance to its three nearest anions, and their means are over the cations. The mean bond length averages each kind of bond's median. The formation energy is from the elements' crystals and molecules, whose runs had their own cutoff and k-meshes, with no correction. The electrons' responses are plain r²SCAN's. The spectrum is of independent electrons on a finer mesh, with the empty bands raised by HSE06's shift. Tauc's line is fitted where α is 30,000 to 200,000 per cm, and no gap is given where it ends well below the cells' lowest transitions. The index is at 633 nm, from ε∞ in a finite field, with that spectrum's dispersion.", "check_against_measurements": {"summary": "Against measurements on dense films and bulk glasses of oxides and oxynitrides, this method's mean error, and its root-mean-square error in a change, were: density 1% low and 5% (45 cases); Young's modulus 18% low and 21% (29 cases); index 1% high and 3% (34 cases); dielectric constant κ 3% low and 37% (76 cases); Tauc gap 13% low and 23% (31 cases, and 1 with no value). Over amorphous materials of all sorts, they were 1% high and 2% for 50 bond lengths, and 1% high and 13% for 53 coordination numbers. No formation energy or thermal conductivity was compared.", "properties": {"density": {"bar": "met", "least_change_taken_as_resolved": "12%"}, "Young's modulus": {"bar": "missed, with an error in a change of 21% (23% among films), against a bar of 11% and 64% for predicting no change", "least_change_taken_as_resolved": "26%"}, "refractive index": {"bar": "missed, with an error in a change of 4.1% among films, against a bar of 3.5% and 19% for predicting no change", "least_change_taken_as_resolved": "7%"}, "dielectric constant κ": {"bar": "missed, with an error in a change of 37% (45% among films), against a bar of 15% and 90% for predicting no change", "least_change_taken_as_resolved": "57%"}, "Tauc gap": {"bar": "missed, with an error in a change of 23%, against a bar of 9% and 39% for predicting no change", "least_change_taken_as_resolved": "26%"}, "mean bond length": {"bar": "missed, with an error in a change of 2.7% among films, against a bar of 2% and 22% for predicting no change", "least_change_taken_as_resolved": "4%"}, "mean coordination number": {"bar": "missed, with an error in a change of 13% (15% among films), against a bar of 10% and 69% for predicting no change", "least_change_taken_as_resolved": "17%"}}}, "density_g_per_cm3": {"mean": 3.216, "standard_error": 0.013, "cells": 6}, "youngs_modulus_gpa": {"mean": 173.515, "standard_error": 7.322, "cells": 6}, "refractive_index": {"mean": 1.891, "standard_error": 0.005, "cells": 4}, "static_dielectric_constant": {"mean": 8.843, "standard_error": 0.188, "cells": 4}, "tauc_gap_ev": {"mean": 4.042, "standard_error": 0.235, "cells": 4}, "mean_coordination": {"mean": 4.275, "standard_error": 0.02, "cells": 6}, "mean_bond_length_angstrom": {"mean": 1.798, "standard_error": 0.006, "cells": 6}, "formation_energy_ev_per_atom": {"mean": -2.069, "standard_error": 0.004, "cells": 6}, "reuss_lower_bound_on_youngs_modulus_gpa": 167.122, "neighbours": {"Al": {"N": {"number": 2.319, "median_distance_angstrom": 1.884}, "O": {"number": 2.0, "median_distance_angstrom": 1.815}}, "N": {"Al": {"number": 0.928, "median_distance_angstrom": 1.884}, "Si": {"number": 2.094, "median_distance_angstrom": 1.722}, "Zr": {"number": 0.233, "median_distance_angstrom": 2.178}}, "O": {"Al": {"number": 0.828, "median_distance_angstrom": 1.815}, "Si": {"number": 1.218, "median_distance_angstrom": 1.652}, "Zr": {"number": 0.483, "median_distance_angstrom": 2.116}}, "Si": {"N": {"number": 2.582, "median_distance_angstrom": 1.722}, "O": {"number": 1.452, "median_distance_angstrom": 1.652}}, "Zr": {"N": {"number": 1.909, "median_distance_angstrom": 2.178}, "O": {"number": 3.818, "median_distance_angstrom": 2.116}}}, "spectrum": {"note": "Near and below the gap it includes the defect states that so fast a quench leaves.", "photon_energy_ev": [3.0, 3.5, 4.0, 4.5, 5.0, 5.5, 6.0, 6.5, 7.0], "epsilon_2": [0.0, 0.003, 0.006, 0.082, 0.281, 0.431, 0.73, 1.066, 1.494]}, "notes_on_the_results": {"remarks": ["HSE06's highest filled and lowest empty levels at Γ, which may be a defect's, lie 3.57, 4.25, 3.68, 4.38 eV apart in the cells. It puts the six levels on each side of the gap 1.02 eV further apart, on average, than r²SCAN does.", "Tauc's line is fitted to the cells' mean r²SCAN spectrum of independent electrons, raised by that much, where α is 30,000 to 200,000 cm⁻¹. α first reaches 10,000 cm⁻¹ at 4.65 eV and 100,000 cm⁻¹ at 6.00 eV.", "The cells' own indices are 1.893, 1.883, 1.884, 1.903, and those cells' mean density is 3.201 g/cm³."]}, "run_times": ["melt and quench on the learned potential PET-MAD-S 1.6 (with VASP's single points, to correct its pressure), 6 runs (99 atoms): 3,667 to 6,708 s each on 4 vCPUs (AMD EPYC, Intel Xeon).", "r²SCAN+rVV10 relaxation in VASP, 6 runs (99 atoms): 121 to 372 s each on 16 vCPUs (AMD EPYC, Intel Xeon).", "r²SCAN response to a field in VASP, 4 runs (99 atoms): 757 to 1,516 s each on 16 vCPUs (AMD EPYC, Intel Xeon).", "r²SCAN+rVV10 force constants in VASP, 4 runs (99 atoms): 246 to 563 s each on 16 vCPUs (AMD EPYC).", "r²SCAN+rVV10 elastic constants in VASP, 6 runs (99 atoms): 416 to 1,163 s each on 16 vCPUs (AMD EPYC, Intel Xeon).", "HSE06 levels in VASP, 4 runs (99 atoms): 97 to 209 s each on 16 vCPUs (AMD EPYC, Intel Xeon).", "r²SCAN optical spectrum in VASP, 4 runs (99 atoms): 488 to 549 s each on 16 vCPUs (AMD EPYC)."]}